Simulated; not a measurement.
{"series": "CHCHCCHCHO*, on the clean faces of conductors", "what_changes": "the face", "about": "These values are gathered from the members' own records, and the series may have further members that aren't given here. A pair of members is compared in the methods that have both. The methods disagree on it if two put it in opposite orders, each by more than any stated margin, and it's otherwise too close to tell if one is within that margin. Signs are counted likewise. A percentage is null where the mean size is within the margin. Agreement between methods doesn't show that they're right.", "quantities": [{"quantity": "the energy of 5 CH4(g) + H2O(g) → CHCHCCHCHO* + 9 H2(g), in eV", "methods_and_checks": ["Plane-wave PAW DFT. rev-vdW-DF2 made the structures and vibrations, from starts that learned potentials proposed, and r²SCAN+rVV10, optB88-vdW and RPBE are single points on those structures. optB88-vdW is close kin to rev-vdW-DF2, so their agreement shows little, and RPBE has no dispersion, so it binds large fragments too weakly. A star marks what is adsorbed. Each fragment is alone in its cell on a clean face, where a film that grows is crowded and rough. Energies are electronic, with no zero-point energy unless they say so. Against 9 binding energies of H, O and small molecules on Ru, Rh and Ir, derived from measurements, the mean absolute error was 0.33 eV (29% of the mean size) in rev-vdW-DF2, 0.49 (43%) in r²SCAN+rVV10, 0.33 (29%) in optB88-vdW and 0.29 (25%) in RPBE. In rev-vdW-DF2, all of them were too strong. RPBE's error is mostly that of NH₃ and two alkanes, which it binds too weakly or not at all. In rev-vdW-DF2, 7 differences between them of over 0.2 eV (0.61 on average) were 25% off, and 100% had the right sign. So rev-vdW-DF2 missed our pass mark (0.2 eV and 25%, with differences under 50% off and 85% right in sign). Trends between faces are barely tested. No measured case had a halogen, a precursor or a large ligand, or was on Mo or a compound."], "members": [{"member": "Cu(111)", "rev-vdW-DF2": 7.3, "r²SCAN+rVV10": 7.59, "optB88-vdW": 7.24, "RPBE": 9.31}, {"member": "Ru(0001)", "rev-vdW-DF2": 4.17, "r²SCAN+rVV10": 4.61, "optB88-vdW": 4.33, "RPBE": 6.47}], "agreement": {"margin": 0.05, "all methods but RPBE": {"on_each_member's_sign": {"agree": 2, "disagree": 0}, "on_each_pair's_order": {"agree": 1, "disagree": 0}}, "all methods": {"on_each_member's_sign": {"agree": 2, "disagree": 0}, "on_each_pair's_order": {"agree": 1, "disagree": 0}}, "r²SCAN+rVV10 against rev-vdW-DF2": {"on_each_member's_sign": {"agree": 2, "disagree": 0}, "on_each_pair's_order": {"agree": 1, "disagree": 0}, "mean_difference": 0.365, "mean_absolute_difference_as_percent_of_the_mean_size": 6.4, "mean_absolute_difference_in_changes_between_members_as_percent_of_their_mean_size": 4.8}, "optB88-vdW against rev-vdW-DF2": {"on_each_member's_sign": {"agree": 2, "disagree": 0}, "on_each_pair's_order": {"agree": 1, "disagree": 0}, "mean_difference": 0.05, "mean_absolute_difference_as_percent_of_the_mean_size": 1.9, "mean_absolute_difference_in_changes_between_members_as_percent_of_their_mean_size": 7.0}, "RPBE against rev-vdW-DF2": {"on_each_member's_sign": {"agree": 2, "disagree": 0}, "on_each_pair's_order": {"agree": 1, "disagree": 0}, "mean_difference": 2.16, "mean_absolute_difference_as_percent_of_the_mean_size": 37.6, "mean_absolute_difference_in_changes_between_members_as_percent_of_their_mean_size": 9.3}}}]}